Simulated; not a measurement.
{"formula": "ScCuIn", "space_group": "P-62m", "property": "Bader charges", "method": {"name": "r²SCAN, with Bader's analysis of the density", "program": "our DFT code", "known_error": "In our tests on over 100 crystals, our DFT code's and VASP's mean charges of an element differed by 0.01 e in the median, and by about 0.3 e at most, in perchlorates, where our DFT code's match a calculation with all the electrons."}, "notes": ["Sites are numbered by element in the order of the structure's list, and are given only where an element's atoms differ by 0.05 e or more.", "A Bader charge is not an oxidation state: in a salt it's usually smaller, and in an alloy it also counts how the atoms share the space.", "Our own script averages the atoms' charges, and gives any maximum of the density on a bond between two like atoms of a non-metal or metalloid to those atoms.", "Electrons between the atoms, as in an electride, count as an atom's unless the density has a maximum there."], "caution": "The crystal's structure or ground state is in some doubt; see the notes after the results.", "structure": {"cell": {"a": 7.36, "c": 3.531}, "sites": [["Sc", "3f", 0.3998, 0, 0], ["Cu", "1a", 0, 0, 0], ["Cu", "2d", "1/3", "2/3", 0.5], ["In", "3g", 0.7312, 0, 0.5]], "relaxed_in": "r²SCAN", "starting_structure": "a calculated one from the Open Quantum Materials Database"}, "values": {"mean_charges_e": {"Sc": 1.52, "Cu": -1.06, "In": -0.46}, "charges_of_unlike_sites_e": {"Cu1": -0.79, "Cu2": -1.19}, "mean_basin_volumes_Å3": {"Sc": 12.0, "Cu": 19.7, "In": 23.5}}, "ground_state": {"method": "r²SCAN", "program": "our DFT code", "energy_above_hull_meV_per_atom": 0, "magnetic_order": "none"}, "notes_on_the_results": {"notes": ["The remaining notes are on the crystal's structure and ground state.", "Learned potentials relaxed some other structures of this formula and put them higher, and DFT didn't calculate them, so one may still be lower."]}, "run_times": {"this_property": ["Our DFT code, r²SCAN single point with Bader charges (9 atoms, 686 k-points): 36 s on 4 vCPUs (AMD EPYC)."]}}